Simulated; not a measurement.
{"formula": "Ca2Rh5B2Bi", "space_group": "P4/mbm", "property": "electric field gradients and quadrupole couplings", "method": {"name": "r²SCAN", "program": "dft", "known_error": "In our tests on 74 crystals, 83 quadrupole couplings of various elements lay typically 10% from the measured ones, and within 25% four times in five, though small ones can be far off."}, "notes": ["The gradients are for atoms at rest. Vzz is the tensor's principal value of largest size. A coupling is the size of eQVzz/h, for the isotope's tabulated quadrupole moment Q (Stone, IAEA, INDC(NDS)-0833, 2021, and for Bi arXiv:2503.19488). A site's number counts its element's sites in the structure's order. The gradients are calculated with harder PAW data than usual, which can change the gradients at elements other than Bi by about a tenth.", "Spin–orbit coupling is left out, which can move the gradients at and beside Bi. In our tests it moved some heavy elements' by next to nothing, and Bi's in Bi₂Se₃ by over half."], "caution": "Some of these results are doubtful; see the notes after them.", "structure": {"cell": {"a": 9.767, "c": 3.171}, "sites": [["Ca", "4g", 0.1763, 0.6763, 0], ["Rh", "2c", 0, 0.5, 0.5], ["Rh", "8j", 0.0707, 0.2319, 0.5], ["B", "4g", 0.3803, 0.8803, 0], ["Bi", "2a", 0, 0, 0]], "relaxed_in": "r²SCAN", "starting_structure": "a calculated one from the Alexandria database"}, "values": {"sites": {"Ca": {"Vzz_1e21_V_per_m2": 2.75, "asymmetry": 0.86, "isotope": "43Ca", "quadrupole_coupling_size_MHz": 2.72, "highest_NQR_line_MHz": 0.536}, "Rh1": {"Vzz_1e21_V_per_m2": -8.56, "asymmetry": 0.3}, "Rh2": {"Vzz_1e21_V_per_m2": 3.31, "asymmetry": 1.0}, "B": {"Vzz_1e21_V_per_m2": -0.58, "asymmetry": 0.92, "isotope": "11B", "quadrupole_coupling_size_MHz": 0.574, "highest_NQR_line_MHz": 0.325}, "Bi": {"Vzz_1e21_V_per_m2": 43.2, "asymmetry": 0.0, "Vzz_axis": "along c (towards a neighbouring Bi)", "isotope": "209Bi", "quadrupole_coupling_size_MHz": 441, "highest_NQR_line_MHz": 73.5}}}, "ground_state": {"method": "r²SCAN", "program": "dft", "energy_above_hull_meV_per_atom": 51, "magnetic_order": "none"}, "notes_on_the_results": {"notes": ["By Löwdin's projections, Bi's p orbital along the axis of Vzz holds 0.95 electrons, and the two across it 1.19 each on average. These counts move charge from anions to cations, so they compare only between sites with like neighbours, and to about 0.03 electron. In our tests such counts followed large changes of a gradient, but not always those of about 10%.", "At Ca, Rh1, Rh2 and B, a coarser mesh of k-points may change the gradient by up to a quarter, or by 0.04 × 10²¹ V/m² where it is small.", "Where the asymmetry is near 1, Vzz's sign and axis say little."]}, "run_times": {"this_property": ["r²SCAN single point with electric field gradients, 2 runs (20 atoms, 800 eV cutoff): 27 s (288 k-points) and 50 s (640 k-points) on 16 vCPUs (Intel Xeon).", "r²SCAN single point (20 atoms, 288 k-points): 18 s on 16 vCPUs (Intel Xeon).", "Together these used 25 vCPU-minutes."]}}